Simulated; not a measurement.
{"fragment": "CH3CNCH2", "formula": "C3H5N", "face": "IrAl(110)", "about": "Part of a network of reactions for the thermal atomic layer deposition of IrAl on itself. The slab was cut from the crystal at rev-vdW-DF2's lattice (a = 3.006 Å), and is 6.5 Å thick, with its lowest 50% of atoms held and Al and Ir outermost. In rev-vdW-DF2 it had the lowest surface energy, by only 1 to 3%, of 8 endings of 5 low-index faces that aren't polar, each in its smallest cell, at chemical potentials midway between those of the film's equilibria with its two neighbouring solids. In rev-vdW-DF2's tests of this slab with Cl, CO and an adatom, a finer k-mesh than the energies' moved an energy of adsorption by up to 0.04 eV (2.2%), a wider cell (where the site was the same) by 0.02 eV (1.0%), and more held layers by 0.08 eV (4.1%), where the percentages are of those energies' mean size.", "method": "Plane-wave PAW DFT. rev-vdW-DF2 made the structures and vibrations, from starts that learned potentials proposed, and r²SCAN+rVV10, optB88-vdW and RPBE are single points on those structures. optB88-vdW is close kin to rev-vdW-DF2, so their agreement shows little, and RPBE has no dispersion, so it binds large fragments too weakly. A star marks what is adsorbed. Each fragment is alone in its cell on a clean face, where a film that grows is crowded and rough. Energies are electronic, with no zero-point energy unless they say so. The slab is Al32Ir32, with its lowest 32 atoms held, in a cell of 1.02 nm² by 22.5 Å, with a dipole correction. Its k-mesh is 2×2 shifted for structures and 3×3 for energies, which are extrapolated from a Gaussian smearing of 0.2 eV. Each energy had a search for lower electronic states. rev-vdW-DF2's also tested for a magnet, and the other methods have spin only where it found one. Free molecules and solids were relaxed in rev-vdW-DF2 too, in cells and meshes of their own, and each method has one cutoff for them and the slab. Atoms count as bonded within 1.22 times the sum of their covalent radii plus 0.1 Å, and hollows of different stacking aren't told apart. Wavenumbers are with the slab held still, so by the reduced mass the stretch of a bond to one of its atoms is too low, by up to about half where that atom is much the lighter.", "search": "The learned potential PET-MAD relaxed 112 starts, which were made by docking it at random sites. It then tried 64 changes to the lowest. Another learned potential relaxed 144 more starts. DFT relaxed 5 of the proposed structures.", "known_errors": ["Against 9 binding energies of H, O and small molecules on Ru, Rh and Ir, derived from measurements, the mean absolute error was 0.33 eV (29% of the mean size) in rev-vdW-DF2, 0.49 (43%) in r²SCAN+rVV10, 0.33 (29%) in optB88-vdW and 0.29 (25%) in RPBE. In rev-vdW-DF2, all of them were too strong. RPBE's error is mostly that of NH₃ and two alkanes, which it binds too weakly or not at all. In rev-vdW-DF2, 7 differences between them of over 0.2 eV (0.61 on average) were 25% off, and 100% had the right sign. So rev-vdW-DF2 missed our pass mark (0.2 eV and 25%, with differences under 50% off and 85% right in sign). Trends between faces are barely tested. No measured case had a halogen, a precursor or a large ligand, or was on Mo or a compound.", "A random 75 early fragments were searched again, about three times as hard and from another seed. In rev-vdW-DF2 that found a state over 0.1 eV lower (3% of a mean formation energy) in 6 of them, by at most 0.8 eV. The larger ones among them had had about 50 to 65 starts on PET-MAD, where later ones have 112."], "formation_energy_eV": {"reaction": "3 CH4(g) + NH3(g) → CH3CNCH2* + 5 H2(g)", "rev-vdW-DF2": 3.11, "r²SCAN+rVV10": 3.46, "optB88-vdW": 3.08, "RPBE": 4.55, "range": "1.47 eV, 41% of their mean size (0.38 eV without RPBE)", "signs": "agree"}, "in_rev-vdW-DF2": {"bonded": "C to 1 Ir (×2); N to 1 Al", "bonds_to_the_slab_Å": {"C1–Ir(s)": [2.19], "N4–Al(s)": [1.91], "C5–Ir(s)": [2.05]}, "own_bonds_Å": {"C1–H2": 1.1, "C1–H3": 1.1, "C1–N4": 1.46, "N4–C5": 1.33, "C5–C6": 1.5, "C6–H7": 1.1, "C6–H8": 1.1, "C6–H9": 1.1}, "bader_charge_e": -0.78, "bader_charges_e": {"C1": 0.17, "H2": 0.03, "H3": 0.01, "N4": -1.39, "C5": 0.32, "C6": 0.0, "H7": 0.03, "H8": 0.01, "H9": 0.04}, "work_function_eV": {"clean": 5.22, "with_it": 4.66}, "d_band_centre_of_the_bonded_atoms_when_clean_eV": -1.69, "largest_move_of_a_slab_atom_Å": 0.21, "poses_and_their_eV_above_it_on_the_structures_mesh": [["C to 1 Ir (×2); N to 1 Al", 0.0], ["C to 1 Ir (×2)", 0.13], ["C to 1 Ir (×2); N to 1 Al and 1 Ir", 0.14]], "structure_Å": "C1 0.00 0.00 1.90; H2 -0.02 -0.99 2.38; H3 0.55 0.72 2.52; N4 -1.35 0.43 1.56; C5 -1.85 1.65 1.63; C6 -1.54 2.54 2.81; H7 -0.94 3.42 2.50; H8 -1.01 2.00 3.61; H9 -2.48 2.94 3.21; Ir(s) 0.83 -0.31 -0.10; Al(s) -1.93 -0.40 -0.06; Ir(s) -2.79 2.24 -0.09"}, "run_times": ["a search for a fragment's poses with the learned potential PET-MAD (73 atoms): 551 s on 16 vCPUs (Intel Xeon).", "relaxations with a learned potential, and not DFT (73 atoms): 19 s on one shared H100.", "rev-vdW-DF2 relaxation of a slab, 6 runs (64 to 73 atoms): 18 to 158 s each on 16 vCPUs (AMD EPYC, Intel Xeon).", "rev-vdW-DF2 single point on a slab, with a search for lower electronic states, 3 runs (64 to 73 atoms): 18 to 301 s each on 16 vCPUs (AMD EPYC, Intel Xeon).", "r²SCAN+rVV10 single point on a slab, with a search for lower electronic states, 2 runs (64 to 73 atoms): 67 to 142 s each on 16 vCPUs (AMD EPYC, Intel Xeon).", "optB88-vdW single point on a slab, with a search for lower electronic states, 2 runs (64 to 73 atoms): 24 to 69 s each on 16 vCPUs (AMD EPYC, Intel Xeon).", "RPBE single point on a slab, with a search for lower electronic states, 2 runs (64 to 73 atoms): 18 to 39 s each on 16 vCPUs (AMD EPYC).", "rev-vdW-DF2 force constants of an adsorbate by finite differences in the DFT code, 2 runs (73 atoms): 224 to 245 s each on 16 vCPUs (AMD EPYC)."]}